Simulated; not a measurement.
{"formula": "Mg2TiPd9", "space_group": "P4/mmm", "property": "orbital make-up of the electronic states", "method": {"name": "r²SCAN, with Löwdin's projections of the states", "program": "our DFT code", "known_error": "In our tests on 61 crystals, our DFT code and VASP agreed within 0.05 eV on a centre and 1 point on a share nine times in ten, but another choice of orbitals often changes a share by 10 to 60% of itself, and typically moves a centre by 0.1 eV, or by 0.3 for an early metal's d and 0.7 for a metal's p."}, "notes": ["Our DFT code projects the states on free atoms' orbitals, made orthogonal by Löwdin's method, and our own script averages over energy, so counts and shares are approximate.", "A shell's centre is the mean energy of the middle 80% of its filled states, over all its element's atoms, and its marks are the means around their 10% and 90% points. Its count includes its share of the bonds, so a formally empty shell has one too.", "Energies are from the Fermi level, and states are counted down to −12 eV, or −17 for Ti 3d. A shell may have gaps between its marks, so its centre is a mean and needn't be a level. Weight in a distant band can pull a mark far out, and the centre too.", "Densities of states are of both spins, and are converged to about 5%, except beside narrow peaks and in dips. Those at the Fermi level are averaged over about 0.1 eV, so beside a steep edge they take in its tail.", "The rest of the states lies in shells that aren't named, such as most elements' outer s, or in no orbital, as between the atoms. Most metals' empty p shells aren't projected on, so their neighbours' counts and shares take in part of that weight."], "values": {"filled_shells": {"Ti 3d": {"electrons_per_atom": 2.7, "centre_eV": -2.49, "lower_mark_eV": -4.8, "upper_mark_eV": -0.3}, "Pd 4d": {"electrons_per_atom": 9.4, "centre_eV": -2.7, "lower_mark_eV": -4.6, "upper_mark_eV": -0.8}}, "states_at_the_fermi_level_per_eV_per_atom": 0.85, "mean_states_per_eV_per_atom_in_ranges_from_the_fermi_level": {"−1.5 to 0 eV": 1.22, "−0.3 to 0 eV": 1.19, "0 to 0.3 eV": 0.54, "0 to 1.5 eV": 0.44}, "shares_at_the_fermi_level_percent": {"Pd 4d": 73, "Ti 3d": 8, "the rest": 19}, "states_at_the_fermi_level_per_eV_per_atom_of_its_element": {"Ti 3d": 0.85, "Pd 4d": 0.82}}, "structure": {"cell": {"a": 3.912, "c": 11.804}, "sites": [["Mg", "2g", 0, 0, 0.334], ["Ti", "1a", 0, 0, 0], ["Pd", "1c", 0.5, 0.5, 0], ["Pd", "2e", 0, 0.5, 0.5], ["Pd", "2h", 0.5, 0.5, 0.3294], ["Pd", "4i", 0, 0.5, 0.1607]], "relaxed_in": "r²SCAN", "starting_structure": "a calculated one from the Alexandria database"}, "ground_state": {"method": "r²SCAN", "program": "our DFT code", "energy_above_hull_meV_per_atom": 9, "magnetic_order": "none"}, "notes_on_the_results": {"notes": ["Within 1.5 eV of the Fermi level the density of states, per eV and atom and averaged over about 0.1 eV, is highest (2.31) at the lower end of that range. Within 1.5 eV of the Fermi level it is lowest (0.16) at +0.85 eV."]}, "run_times": {"this_property": ["Our DFT code, r²SCAN single point with density of states (12 atoms, 243 k-points, 1,734-point k-mesh for the density of states): 19 s on 16 vCPUs (AMD EPYC)."]}}